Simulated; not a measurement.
{"film": "amorphous Ga₂O₃", "defect": "an oxygen vacancy", "method": "Plane-wave PAW DFT in VASP 6.6.1, with the potentials In_d, Ga_d_GW, Zn, O and H, at 450 eV, in a periodic amorphous cell of about 72 metal atoms, made self-consistent at the one k-point (¼, ¼, ¼). Each run begins with a rough one in PBEsol, which in a charged cell gives a BRMIX warning, as it starts from neutral atoms. Every run is a single point at a structure that r²SCAN relaxed in our DFT code, in a cell that a learned potential had quenched. A defect's structure is a minimum from a search about one site. It needn't be the lowest there, nor its charge the stable one. The cell has one defect for about 100 O, and a uniform background cancels any charge. Its O are matched to the perfect film's by the least movement, which also names any vacant site, and a distance from the defect is from the nearest of that site and its H. r²SCAN and LAK are meta-GGAs, and HSE06 is a screened hybrid. A hyperfine coupling, as ESR or ENDOR sees it, is between the cell's one unpaired electron and a nucleus, with the atoms at rest, scalar relativity and no spin–orbit coupling. It has an isotropic (Fermi contact) part and a dipolar one, and its principal values include both. The core's polarisation is included for O, and left out for the metals. The nuclear g-factors are 5.586 for ¹H, −0.758 for ¹⁷O, 1.231 for ¹¹⁵In, 1.344 for ⁶⁹Ga and 0.350 for ⁶⁷Zn, from PySCF's table. An atom's spin is that within its own sphere, so the atoms' spins add up to less than one, and H's small sphere holds only about 37% of a neutral H atom's. The spread is the share of the atoms over which the spin lies, by the participation ratio of their spins' sizes. The pattern's standard deviation is that in field of all the ESR lines together, resolved splittings included, from the couplings of all the cell's In, Ga and H, taken as those isotopes, over all directions, at a g of 2 and in a much greater field. It isn't one line's width, and where one nucleus gives most of it, ESR may see separate lines. In, Ga and Zn count as bonded to O within 2.65, 2.35 and 2.5 Å, and to H within 2.45, 2.2 and 2.25, and H to O within 1.3.", "film's_making": "The film is modelled by 8 cubic, periodic and stoichiometric cells of 180 atoms, with no surface and no hydrogen of their own. A learned potential cooled each from a melt, at 10 K/ps from 1,900 to 700 K, at no pressure. r²SCAN relaxed the cells to zero pressure, though a cube keeps a shear stress of about 1 GPa, and aged them: it put a vacancy (neutral, and +2) or a proton at each O, or a hydride beside each metal atom, relaxed, undid that and relaxed again, and kept any form that was over 0.04 eV lower with no O–O or metal–metal bond. A wider search can still find lower ones. A sputtered or ALD film isn't made so, and its structure may differ.", "known_errors": "Such a form is almost never the stable one, and many sites have none. Of about 2,100, 99% lay over the mean of the two neighbouring charges in HSE06, and a neutral H atom by 1.7 to 3.2 eV. In eight small radicals in r²SCAN, each element's largest principal values were on average within 3% of those of PySCF with all electrons. In another, whose spin lies in a p orbital of O, r²SCAN's isotropic part there was 50% too large, and HSE06's 4%. At a Zn with spin in its d shell, the core's term that is left out can exceed the isotropic coupling. In six defects' cells in r²SCAN, four k-points moved the largest isotropic coupling by at most 3%, though in three the gap closed, so a larger cell, which wasn't tried, might not hold the electron so. LAK's and HSE06's values are at r²SCAN's structure, and would differ at their own. No second code has repeated a film.", "lab_check": "Against the largest principal values at ten nuclei, of interstitial Zn in ZnSe, H in CaF₂, muonium in MgO and the radicals ZnH, GaO and InO, HSE06's median miss was 5%, with eight within 30%, which passes our bars of 15% and three quarters. r²SCAN's was 5%, and LAK's 6%. But the only Ga and In among them, in GaO and InO, were 46 and 68% too small in HSE06, 30 and 44% in r²SCAN, and 10 and 12% in LAK. We found no measured coupling of a vacancy, or in a film.", "series": "Hyperfine couplings: oxygen vacancies in amorphous Ga₂O₃", "cell": {"name": "cell 3, site 148", "atoms_with_no_defect": "Ga72 O108", "side_Å": 12.74, "film's_density_g/cm³": 5.26}, "charge": "+1", "metals_about_the_vacant_site_in_the_perfect_film": "Ga3", "atoms_within_4_Å_of_the_defect_or_described_below,_by_their_numbers_in_this_cell,_xyz_in_Å": "the vacant site: 0.00 0.00 0.00; Ga 33: -1.01 1.29 -0.56; Ga 45: -0.12 0.42 2.23; O 82: 0.91 1.83 1.61; O 114: -1.76 -0.45 2.07; O 142: -1.75 -1.90 -0.95; O 125: 1.11 -0.97 2.46; O 94: -1.90 0.69 -2.13; Ga 56: -2.40 -1.73 0.84; O 172: 1.78 2.18 -1.25; O 124: 1.30 -0.54 -2.79; O 148: -2.41 1.98 0.66; Ga 70: 2.60 2.05 0.44; O 95: -0.87 3.08 -1.10; O 77: 0.99 -3.07 -1.21; O 72: 3.31 0.37 1.00; Ga 13: -2.51 -1.03 -2.36; O 139: -1.28 -3.26 1.10; Ga 43: 2.30 1.08 -2.68; Ga 4: 2.13 -2.15 -2.28; Ga 8: -0.97 -3.66 -0.83; O 123: -3.90 -0.57 0.19; Ga 10: 2.86 -0.33 2.70; Ga 65: -2.58 3.60 -0.26; Ga 1: -2.60 2.19 -3.08; Ga 53: 1.83 2.84 3.02", "electrons": "one more than O²⁻, OH⁻, H⁻ and H₂ need", "spin's_spread": {"r²SCAN": 0.019, "LAK": 0.02, "HSE06": 0.018}, "atom_with_the_most_spin_in_its_sphere": {"r²SCAN": "Ga 33", "LAK": "Ga 33", "HSE06": "Ga 33"}, "nuclei,_which_are_any_H_and_the_atoms_with_the_most_spin_or_contact_density": [{"nucleus": "⁶⁹Ga of atom 33", "neighbours": "O at 1.88, 1.91 and 1.97 Å; nearest metal Ga at 2.81 Å", "from_the_defect_Å": 1.73, "in_the_perfect_film": "O at 1.81, 1.85, 1.85 and 1.94 Å; nearest metal Ga at 2.77 Å", "moved_from_there_Å": 0.22, "spin_in_s,_p_and_d": {"r²SCAN": "0.210 0.143 -0.004", "LAK": "0.213 0.139 -0.006", "HSE06": "0.215 0.142 -0.001"}, "isotropic_coupling_MHz": {"r²SCAN": 4111, "LAK": 4256, "HSE06": 4176}, "principal_values_MHz": {"r²SCAN": [4027, 4028, 4279], "LAK": [4168, 4169, 4431], "HSE06": [4090, 4090, 4347]}}, {"nucleus": "¹⁷O of atom 94", "neighbours_(and_how_many_O_each_metal_has)": "Ga at 1.84 Å (4 O), Ga at 1.91 Å (3 O), Ga at 1.91 Å (5 O)", "from_the_defect_Å": 2.94, "in_the_perfect_film": "Ga at 1.85 Å (4 O), Ga at 1.85 Å (4 O), Ga at 1.93 Å (5 O)", "moved_from_there_Å": 0.16, "spin_in_s,_p_and_d": {"r²SCAN": "0.007 0.047 0.000", "LAK": "0.007 0.051 0.000", "HSE06": "0.007 0.046 0.000"}, "isotropic_coupling_MHz": {"r²SCAN": -61.4, "LAK": -62.3, "HSE06": -60.6}, "principal_values_MHz": {"r²SCAN": [-51.2, -51.7, -81.2], "LAK": [-52.4, -52.5, -82.0], "HSE06": [-50.4, -51.1, -80.2]}}, {"nucleus": "¹⁷O of atom 82", "neighbours_(and_how_many_O_each_metal_has)": "Ga at 1.85 Å (4 O), Ga at 1.96 Å (4 O), Ga at 2.07 Å (5 O)", "from_the_defect_Å": 2.6, "in_the_perfect_film": "Ga at 1.91 Å (5 O), Ga at 1.92 Å (4 O), Ga at 2.01 Å (5 O)", "moved_from_there_Å": 0.16, "spin_in_s,_p_and_d": {"r²SCAN": "0.006 0.044 0.000", "LAK": "0.007 0.048 0.000", "HSE06": "0.006 0.040 0.000"}, "isotropic_coupling_MHz": {"r²SCAN": -57.4, "LAK": -60.6, "HSE06": -55.8}, "principal_values_MHz": {"r²SCAN": [-48.1, -48.8, -75.3], "LAK": [-51.3, -51.9, -78.4], "HSE06": [-47.0, -47.7, -72.5]}}, {"nucleus": "⁶⁹Ga of atom 53", "neighbours": "O at 1.81, 1.85, 1.87 and 1.96 Å; nearest metal Ga at 2.80 Å", "from_the_defect_Å": 4.53, "in_the_perfect_film": "O at 1.81, 1.85, 1.88 and 1.92 Å; nearest metal Ga at 2.79 Å", "moved_from_there_Å": 0.07, "spin_in_s,_p_and_d": {"r²SCAN": "0.002 0.004 0.002", "LAK": "0.002 0.004 0.002", "HSE06": "0.002 0.004 0.001"}, "isotropic_coupling_MHz": {"r²SCAN": 37.4, "LAK": 35.1, "HSE06": 31.2}, "principal_values_MHz": {"r²SCAN": [33.9, 34.2, 44.2], "LAK": [31.3, 31.6, 42.6], "HSE06": [28.0, 28.2, 37.5]}}, {"nucleus": "⁶⁹Ga of atom 45", "neighbours": "O at 1.85, 1.86, 1.87 and 1.96 Å; nearest metal Ga at 3.03 Å", "from_the_defect_Å": 2.27, "in_the_perfect_film": "O at 1.87, 1.91, 1.91, 1.99 and 2.14 Å; nearest metal Ga at 3.03 Å", "moved_from_there_Å": 0.29, "spin_in_s,_p_and_d": {"r²SCAN": "-0.001 0.002 0.006", "LAK": "-0.002 0.000 0.006", "HSE06": "0.000 0.003 0.006"}, "isotropic_coupling_MHz": {"r²SCAN": -13.1, "LAK": -34.0, "HSE06": -12.1}, "principal_values_MHz": {"r²SCAN": [-2.7, -17.1, -19.4], "LAK": [-23.7, -38.3, -39.9], "HSE06": [-1.1, -16.6, -18.7]}}, {"nucleus": "⁶⁹Ga of atom 1", "neighbours": "O at 1.87, 1.89, 1.89, 1.91 and 2.16 Å; nearest metal Ga at 2.80 Å", "from_the_defect_Å": 4.59, "in_the_perfect_film": "O at 1.87, 1.90, 1.91, 1.93 and 2.02 Å; nearest metal Ga at 2.77 Å", "moved_from_there_Å": 0.09, "spin_in_s,_p_and_d": {"r²SCAN": "0.002 0.002 0.001", "LAK": "0.002 0.002 0.001", "HSE06": "0.002 0.002 0.001"}, "isotropic_coupling_MHz": {"r²SCAN": 48.6, "LAK": 42.9, "HSE06": 41.2}, "principal_values_MHz": {"r²SCAN": [46.7, 47.2, 51.9], "LAK": [40.9, 41.2, 46.5], "HSE06": [39.4, 39.8, 44.4]}}, {"nucleus": "⁶⁹Ga of atom 65", "neighbours": "O at 1.81, 1.87, 1.90, 1.97 and 2.21 Å; nearest metal Ga at 2.81 Å", "from_the_defect_Å": 4.44, "in_the_perfect_film": "O at 1.82, 1.88, 1.91, 2.00 and 2.13 Å; nearest metal Ga at 2.77 Å", "moved_from_there_Å": 0.09, "spin_in_s,_p_and_d": {"r²SCAN": "0.003 -0.001 0.002", "LAK": "0.003 -0.001 0.002", "HSE06": "0.003 -0.001 0.002"}, "isotropic_coupling_MHz": {"r²SCAN": 58.6, "LAK": 51.5, "HSE06": 52.1}, "principal_values_MHz": {"r²SCAN": [57.6, 58.6, 59.7], "LAK": [50.4, 51.4, 52.7], "HSE06": [51.2, 52.1, 53.1]}}], "ESR_pattern's_standard_deviation_mT": {"whole": {"r²SCAN": 164.3, "LAK": 170.1, "HSE06": 166.9}, "without_the_nucleus_that_adds_most": {"r²SCAN": 3.6, "LAK": 3.5, "HSE06": 3.1}}, "run_times": ["r²SCAN single point with spin, and hyperfine couplings, in VASP (179 atoms): 1,795 s on 16 vCPUs (Intel Xeon).", "LAK single point with spin, and hyperfine couplings, in VASP (179 atoms): 1,843 s on 16 vCPUs (Intel Xeon).", "HSE06 single point with spin, and hyperfine couplings, in VASP (179 atoms): 3,168 s on 32 vCPUs (AMD EPYC)."]}